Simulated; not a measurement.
{"formula": "MoRh3", "space_group": "P6_3/mmc", "property": "shifts of the vibrations at Γ with pressure", "method": {"name": "harmonic modes at Γ, from force constants by perturbation theory in r²SCAN, in cells with 2% less and more volume, with the shape and atoms relaxed", "program": "The DFT code, with our own scripts for the modes and their slopes", "known_error": "In our only test on a metal, Sb, the slope was nearly twice the measured one, while in 14 insulators without moments, half of 62 measured slopes, all under 10 cm⁻¹ per GPa, were met within 0.4."}, "notes": ["A Grüneisen parameter is −d ln ν/d ln V, and a slope is that times the frequency over the bulk modulus, both at zero pressure and 0 K.", "In our tests, two codes' Grüneisen parameters differed by up to 0.15 for lines above 170 cm⁻¹, and mostly by up to 0.4 for those from 90 to 150, and none under 90 was compared. For a line near 90 cm⁻¹ that pressure softens fast, they were −5.9 and −4.4.", "The k-points can move a metal's low modes far: in our tests a denser mesh raised one by half in one metal, and made a large imaginary one real in another."], "caution": "Some of these results are doubtful; see the notes after them.", "structure": {"cell": {"a": 5.46, "c": 4.337}, "sites": [["Mo", "2c", "1/3", "2/3", 0.25], ["Rh", "6h", 0.8331, 0.6662, 0.25]], "relaxed_in": "r²SCAN", "starting_structure": "a measured one from the Crystallography Open Database"}, "values": {"highest_mode_slope_cm-1_per_GPa": 2.1, "highest_mode_gruneisen_parameter": 2.61, "least_gruneisen_parameter_of_modes_from_50_cm-1": 1.59, "modes": [{"frequency_cm-1": 111, "symmetry": "A2g", "allowed_in": "neither Raman nor infrared", "gruneisen_parameter": 2.9, "slope_cm-1_per_GPa": 1.1, "kinetic_energy_and_motion": "Rh 100%"}, {"frequency_cm-1": 132, "symmetry": "E2g", "allowed_in": "Raman", "gruneisen_parameter": 2.7, "slope_cm-1_per_GPa": 1.2, "kinetic_energy_and_motion": "Mo 54%, Rh 46%"}, {"frequency_cm-1": 152, "symmetry": "E1g", "allowed_in": "Raman", "gruneisen_parameter": 2.1, "slope_cm-1_per_GPa": 1.1, "kinetic_energy_and_motion": "Rh 100%"}, {"frequency_cm-1": 156, "symmetry": "B1g", "allowed_in": "neither Raman nor infrared", "gruneisen_parameter": 2.2, "slope_cm-1_per_GPa": 1.2, "kinetic_energy_and_motion": "Mo 90%"}, {"frequency_cm-1": 175, "symmetry": "A2u", "allowed_in": "infrared", "gruneisen_parameter": 3.14, "slope_cm-1_per_GPa": 1.9, "kinetic_energy_and_motion": "Mo 76%, Rh 24%"}, {"frequency_cm-1": 179, "symmetry": "E2g", "allowed_in": "Raman", "gruneisen_parameter": 1.59, "slope_cm-1_per_GPa": 1.0, "kinetic_energy_and_motion": "Rh 65%, Mo 35%"}, {"frequency_cm-1": 190, "symmetry": "E1u", "allowed_in": "infrared", "gruneisen_parameter": 2.46, "slope_cm-1_per_GPa": 1.6, "kinetic_energy_and_motion": "Mo 63%, Rh 37%"}, {"frequency_cm-1": 202, "symmetry": "E1u", "allowed_in": "infrared", "gruneisen_parameter": 3.0, "slope_cm-1_per_GPa": 2.0, "kinetic_energy_and_motion": "Rh 87%"}, {"frequency_cm-1": 203, "symmetry": "B1u", "allowed_in": "neither Raman nor infrared", "gruneisen_parameter": 1.99, "slope_cm-1_per_GPa": 1.4, "kinetic_energy_and_motion": "Rh 100%"}, {"frequency_cm-1": 212, "symmetry": "E2u", "allowed_in": "neither Raman nor infrared", "gruneisen_parameter": 2.35, "slope_cm-1_per_GPa": 1.7, "kinetic_energy_and_motion": "Rh 100%"}, {"frequency_cm-1": 217, "symmetry": "E2g", "allowed_in": "Raman", "gruneisen_parameter": 2.93, "slope_cm-1_per_GPa": 2.2, "kinetic_energy_and_motion": "Rh 89%"}, {"frequency_cm-1": 232, "symmetry": "B2u", "allowed_in": "neither Raman nor infrared", "gruneisen_parameter": 2.4, "slope_cm-1_per_GPa": 1.9, "kinetic_energy_and_motion": "Rh 100%"}, {"frequency_cm-1": 234, "symmetry": "B1g", "allowed_in": "neither Raman nor infrared", "gruneisen_parameter": 2.83, "slope_cm-1_per_GPa": 2.2, "kinetic_energy_and_motion": "Rh 90%"}, {"frequency_cm-1": 239, "symmetry": "A1g", "allowed_in": "Raman", "gruneisen_parameter": 2.61, "slope_cm-1_per_GPa": 2.1, "kinetic_energy_and_motion": "Rh 100%"}], "bulk_modulus_GPa": 295, "percent_change_of_axes_for_1_percent_of_volume": {"a": 0.36, "c": 0.28}}, "ground_state": {"method": "r²SCAN", "program": "dft", "energy_above_hull_meV_per_atom": 0, "magnetic_order": "none"}, "notes_on_the_results": {"notes": ["If it's really a metal, free electrons largely hide the infrared lines.", "A separate calculation of its harmonic spectrum, by frozen waves, found no imaginary mode at its own wavevectors."]}, "run_times": {"this_property": ["r²SCAN relaxation in a fixed cell, 5 runs (8 atoms, 972 k-points): from 4 s (1 step) to 9 s (2 steps) on 16 vCPUs (AMD EPYC), summing to 34 s.", "r²SCAN DFPT Γ-point phonons with their ground state, 3 runs (8 atoms, 972 k-points): 5.8 to 8.3 min each on 16 vCPUs, summing to 21 min.", "Together these used 5.8 vCPU-hours."]}}